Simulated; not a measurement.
{"formula": "CaLaRhGa", "space_group": "Amm2", "property": "orbital make-up of the electronic states", "method": {"name": "r²SCAN, with Löwdin's projections of the states", "program": "our DFT code", "known_error": "In our tests on 61 crystals, our DFT code and VASP agreed within 0.05 eV on a centre and 1 point on a share nine times in ten, but another choice of orbitals often changes a share by 10 to 60% of itself, and typically moves a centre by 0.1 eV, or by 0.3 for an early metal's d and 0.7 for a metal's p."}, "notes": ["Our DFT code projects the states on free atoms' orbitals, made orthogonal by Löwdin's method, and our own script averages over energy, so counts and shares are approximate.", "A shell's centre is the mean energy of the middle 80% of its filled states, over all its element's atoms, and its marks are the means around their 10% and 90% points. Its count includes its share of the bonds, so a formally empty shell has one too.", "Energies are from the Fermi level, and states are counted down to −12 eV, or −17 for La 5d, Ga 4s and Ga 4p. A shell may have gaps between its marks, so its centre is a mean and needn't be a level. Weight in a distant band can pull a mark far out, and the centre too.", "Densities of states are of both spins, and are converged to about 5%, except beside narrow peaks and in dips. Those at the Fermi level are averaged over about 0.1 eV, so beside a steep edge they take in its tail.", "The rest of the states lies in shells that aren't named, such as most elements' outer s, or in no orbital, as between the atoms. Most metals' empty p shells aren't projected on, so their neighbours' counts and shares take in part of that weight.", "The empty d shell of Ca is projected on for the shares, and not for the counts.", "The d shells of Ca and La are wide enough to take in part of the neighbours' states, so their weight in the filled states and at the Fermi level can be too high.", "The f shell of La is empty in the free atom, so its count is mixed in from other states, and its weight in the filled states and at the Fermi level depends much on the projection."], "values": {"filled_shells": {"La 5d": {"electrons_per_atom": 2.3, "centre_eV": -1.98, "lower_mark_eV": -4.4, "upper_mark_eV": -0.3}, "La 4f": {"electrons_per_atom": 0.2, "centre_eV": -1.69, "lower_mark_eV": -3.1, "upper_mark_eV": -0.3}, "Rh 4d": {"electrons_per_atom": 8.4, "centre_eV": -2.4, "lower_mark_eV": -3.2, "upper_mark_eV": -1.6}, "Ga 4s": {"electrons_per_atom": 1.4, "centre_eV": -6.28, "lower_mark_eV": -7.1, "upper_mark_eV": -2.5}, "Ga 4p": {"electrons_per_atom": 2.5, "centre_eV": -1.89, "lower_mark_eV": -3.5, "upper_mark_eV": -0.3}}, "states_at_the_fermi_level_per_eV_per_atom": 0.67, "mean_states_per_eV_per_atom_in_ranges_from_the_fermi_level": {"−1.5 to 0 eV": 0.5, "−0.3 to 0 eV": 0.63, "0 to 0.3 eV": 0.72, "0 to 1.5 eV": 0.81}, "shares_at_the_fermi_level_percent": {"La 5d": 31, "Ga 4p": 24, "Ca 3d": 15, "Rh 4d": 11, "La 4f": 3, "Ga 4s": 1, "the rest": 16}, "states_at_the_fermi_level_per_eV_per_atom_of_its_element": {"Ca 3d": 0.39, "La 5d": 0.82, "La 4f": 0.078, "Rh 4d": 0.29, "Ga 4s": 0.025, "Ga 4p": 0.63}}, "structure": {"cell": {"a": 3.957, "b": 4.21, "c": 11.946}, "sites": [["Ca", "2a", 0, 0, 0], ["La", "2b", 0.5, 0, 0.2825], ["Rh", "2a", 0, 0, 0.7245], ["Ga", "2b", 0.5, 0, 0.5827]], "relaxed_in": "r²SCAN", "starting_structure": "a calculated one from the Alexandria database"}, "ground_state": {"method": "r²SCAN", "program": "our DFT code", "energy_above_hull_meV_per_atom": 37, "magnetic_order": "none"}, "notes_on_the_results": {"notes": ["Within 1.5 eV of the Fermi level the density of states, per eV and atom and averaged over about 0.1 eV, is highest (1.09) at the upper end of that range. Within 1.5 eV of the Fermi level it is lowest (0.092) at −1.35 eV."]}, "run_times": {"this_property": ["Our DFT code, r²SCAN single point with density of states, 2 runs (4 atoms, 9×9×9 k-mesh, 17×17×17 k-mesh for the density of states): 28 to 30 s each on 16 vCPUs (AMD EPYC).", "Of these, the runs added for the analysis of the shells (methods run: r²SCAN) used 7.5 vCPU-minutes.", "Of these, the runs added for the analysis of the Fermi level (methods run: r²SCAN) used 8.0 vCPU-minutes.", "A calculation may also rest on runs that weren't added for it."]}}